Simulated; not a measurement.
{"formula": "C20H30Li2N2O12", "space_group": "P-1", "property": "refractive index and optical absorption", "method": {"name": "r²SCAN+rVV10 by independent particles, moved to HSE06's gap, without excitons, local fields, phonons or spin–orbit coupling", "program": "dft", "known_error": "In our tests on three crystals of molecules or rare-gas atoms the refractive index was 6 to 9% too high, partly because their relaxed cells are denser than the measured ones."}, "notes": ["Local fields, which are strong in a molecule or a molecular ion, would lower the index most along its bonds, and can halve the birefringence, though they hardly changed a carbonate's.", "The onsets rest on HSE06's gap, which is too narrow in such crystals, and leave out excitons, which lower a real edge and so take back much of that error, or reverse it. In our two tests, that gap lay 0.3 and 0.4 eV above the measured edge of absorption.", "Coordinates of k are in the reciprocal axes of the conventional cell.", "The remaining notes are on the crystal's structure and ground state.", "In a crystal of molecules, the gap in r²SCAN+rVV10 was typically 35 to 45% narrower than by G₀W₀ in our tests."], "values": {"refractive_index_at_long_wavelengths": 1.7, "electronic_permittivity": 2.9, "refractive_index_at_589_nm": 1.76, "refractive_index_at_589_nm_by_polarisation": {"at 45° from b": 1.65, "at 47° from b": 1.71, "at 38° from a": 1.9}, "birefringence_at_long_wavelengths": 0.186, "birefringence_at_589_nm": 0.247, "abbe_number": 13, "onset_of_direct_absorption_at_1_per_μm_eV": 3.14, "onset_above_band_gap_eV": 0.0, "onset_of_direct_absorption_at_10_per_μm_eV": 3.15, "direct_absorption_at_589_nm_per_μm": 0, "efficiency_of_an_ideal_solar_cell_0.5_μm_thick_by_direct_absorption_percent": 1.2}, "structure": {"cell": {"a": 7.371, "b": 8.11, "c": 10.412, "alpha": 99.23, "beta": 107.92, "gamma": 90.47}, "sites": [["Li", "2i", 0.2286, 0.1614, 0.4465], ["C", "2i", 0.0161, 0.4278, 0.1169], ["C", "2i", 0.0216, 0.3546, 0.2405], ["C", "2i", 0.1119, 0.4496, 0.9192], ["C", "2i", 0.133, 0.3761, 0.0345], ["C", "2i", 0.2338, 0.0558, 0.8608], ["C", "2i", 0.3028, 0.9841, 0.7563], ["C", "2i", 0.3443, 0.1815, 0.9628], ["C", "2i", 0.41, 0.8349, 0.1461], ["C", "2i", 0.4804, 0.0385, 0.7527], ["C", "2i", 0.4787, 0.7635, 0.0407], ["O", "2i", 0.0529, 0.2764, 0.5361], ["O", "2i", 0.0848, 0.586, 0.6887], ["O", "2i", 0.1291, 0.2381, 0.2714], ["O", "2i", 0.2115, 0.9235, 0.4121], ["O", "2i", 0.455, 0.5722, 0.686], ["O", "2i", 0.485, 0.2803, 0.5187], ["N", "2i", 0.2727, 0.2604, 0.0693], ["H", "2i", 0.011, 0.6718, 0.5453], ["H", "2i", 0.0793, 0.3715, 0.6114], ["H", "2i", 0.1081, 0.8595, 0.4261], ["H", "2i", 0.0937, 0.0159, 0.8623], ["H", "2i", 0.1998, 0.4118, 0.8547], ["H", "2i", 0.2382, 0.1829, 0.1273], ["H", "2i", 0.2173, 0.8862, 0.677], ["H", "2i", 0.2719, 0.7918, 0.1494], ["H", "2i", 0.319, 0.8514, 0.4303], ["H", "2i", 0.3283, 0.5833, 0.6969], ["H", "2i", 0.3954, 0.6646, 0.961], ["H", "2i", 0.4671, 0.0176, 0.3294], ["H", "2i", 0.4537, 0.3734, 0.2258], ["H", "2i", 0.4848, 0.3748, 0.5906], ["H", "2i", 0.4914, 0.6689, 0.555]], "relaxed_in": "r²SCAN+rVV10", "starting_structure": "a measured one from the Crystallography Open Database"}, "ground_state": {"method": "r²SCAN+rVV10", "program": "dft", "energy_above_hull_meV_per_atom": 109, "magnetic_order": "none"}, "notes_on_the_results": {"notes": ["Every transition is moved up by 0.75 eV, which makes the least direct gap 3.14 eV, as in HSE06. That is also its band gap.", "The transition across r²SCAN+rVV10's least direct gap, at the zone-boundary point k = (0, 0.5, −0.5), is weak: its Kane energy 2|p|²/m is 0.42 eV, as a mean over polarisations. The first transition at that point whose mean Kane energy is 1 eV or more lies 1.89 eV higher. But absorption is strong just above that gap, so the transition across the least direct gap doesn't describe the edge.", "Some polarisation reaches 1 per μm at 3.14 eV, and each has done so by 4.33 eV. But they don't all reach it at once until 4.88 eV.", "Up to 10 eV, the mean ε₂, smoothed by 0.1 eV, has 6 peaks, of which the lowest in energy and the most prominent are 1.7 at 3.2 eV, 3.5 at 5.0 eV, 5.8 at 6.0 eV and 0.89 at 7.7 eV.", "Sunlight (AM1.5G) offers 1.2 mA/cm² above the band gap of 3.14 eV, of which a film 500 nm thick on a mirror, with no reflection at its front, absorbs 0.5. With only the radiative loss of a perfect absorber with that gap, a film's efficiency would be 1.2%.", "The remaining notes are on the crystal's structure and ground state.", "Its volume ends 5% smaller than in the measured structure from which it began. The calculation leaves out thermal and zero-point expansion."]}, "run_times": {"this_property": ["HSE06 single point with band energies (66 atoms, 18 k-points, bands at 6 k-points): 57 s on 32 vCPUs (Intel Xeon).", "r²SCAN+rVV10 single point with independent-particle optics (66 atoms, 32 k-points, 8-point k-mesh for the optics, 248 bands, k·p interpolation between the k-points): 39 s on 16 vCPUs (AMD EPYC).", "r²SCAN+rVV10 single point with independent-particle optics (66 atoms, 32 k-points, 1 k-point for the optics, 84 empty bands): 63 s on 16 vCPUs (Intel Xeon).", "Together these used 58 vCPU-minutes."]}}